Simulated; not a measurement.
{"formula": "Ti2MoAl", "space_group": "Fm-3m", "property": "orbital make-up of the electronic states", "method": {"name": "r²SCAN, with Löwdin's projections of the states", "program": "our DFT code", "known_error": "In our tests on 61 crystals, our DFT code and VASP agreed within 0.05 eV on a centre and 1 point on a share nine times in ten, but another choice of orbitals often changes a share by 10 to 60% of itself, and typically moves a centre by 0.1 eV, or by 0.3 for an early metal's d and 0.7 for a metal's p."}, "notes": ["Our DFT code projects the states on free atoms' orbitals, made orthogonal by Löwdin's method, and our own script averages over energy, so counts and shares are approximate.", "A shell's centre is the mean energy of the middle 80% of its filled states, over all its element's atoms, and its marks are the means around their 10% and 90% points. Its count includes its share of the bonds, so a formally empty shell has one too.", "Energies are from the Fermi level, and states are counted down to −17 eV. A shell may have gaps between its marks, so its centre is a mean and needn't be a level. Weight in a distant band can pull a mark far out, and the centre too.", "Densities of states are of both spins, and are converged to about 5%, except beside narrow peaks and in dips. Those at the Fermi level are averaged over about 0.1 eV, so beside a steep edge they take in its tail.", "The rest of the states lies in shells that aren't named, such as most elements' outer s, or in no orbital, as between the atoms. Most metals' empty p shells aren't projected on, so their neighbours' counts and shares take in part of that weight."], "values": {"filled_shells": {"Ti 3d": {"electrons_per_atom": 2.8, "centre_eV": -1.55, "lower_mark_eV": -3.6, "upper_mark_eV": -0.3}, "Mo 4d": {"electrons_per_atom": 5.5, "centre_eV": -1.71, "lower_mark_eV": -3.5, "upper_mark_eV": -0.8}, "Al 3p": {"electrons_per_atom": 2.6, "centre_eV": -2.45, "lower_mark_eV": -4.2, "upper_mark_eV": -0.6}}, "states_at_the_fermi_level_per_eV_per_atom": 0.74, "mean_states_per_eV_per_atom_in_ranges_from_the_fermi_level": {"−1.5 to 0 eV": 1.19, "−0.3 to 0 eV": 0.71, "0 to 0.3 eV": 0.55, "0 to 1.5 eV": 0.82}, "shares_at_the_fermi_level_percent": {"Ti 3d": 73, "Mo 4d": 10, "Al 3p": 6, "the rest": 11}, "states_at_the_fermi_level_per_eV_per_atom_of_its_element": {"Ti 3d": 1.07, "Mo 4d": 0.31, "Al 3p": 0.17}}, "structure": {"cell": {"a": 6.334}, "sites": [["Ti", "8c", 0.25, 0.25, 0.25], ["Mo", "4a", 0, 0, 0], ["Al", "4b", 0.5, 0.5, 0.5]], "relaxed_in": "r²SCAN", "starting_structure": "a calculated one from the Open Quantum Materials Database"}, "ground_state": {"method": "r²SCAN", "program": "our DFT code", "energy_above_hull_meV_per_atom": 7, "magnetic_order": "none"}, "notes_on_the_results": {"notes": ["Within 1.5 eV of the Fermi level the density of states, per eV and atom and averaged over about 0.1 eV, is highest (2.52) at −1.30 eV. It stays above half of that from −1.48 to −1.02 eV. Within 1.5 eV of the Fermi level it is lowest (0.25) at +0.55 eV.", "The remaining notes are on the crystal's structure and ground state.", "The crystal lies 7 meV per atom above another structure of this formula, one from OQMD in space group P4/mmm."]}, "run_times": {"this_property": ["Our DFT code, r²SCAN single point with density of states (4 atoms, 10×10×10 k-mesh, 18×18×18 k-mesh for the density of states): 11 s on 4 vCPUs (AMD EPYC)."]}}